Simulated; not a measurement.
{"material": "amorphous Lu₀.₆Zr₀.₄O₁.₇ on GaN", "family": "amorphous insulators on GaN and silicon carbide", "design": {"channel": "GaN", "host": "Lu", "guest": "Zr", "share": 0.4, "nitrogen": 0}, "what": "one periodic stack of amorphous Lu₀.₆Zr₀.₄O₁.₇ and GaN(0001), with two interfaces", "formula": "Ga120Lu24Zr16H18N120O77", "method": "Quenched from the melt with the learned potential PET-MAD, and partly relaxed in r²SCAN with the channel's inner planes held. The barriers use this stack's line-up, HSE06 edges for the channel, and dielectric-dependent PBE0 edges for the vibrating glass. The channel is two mirrored halves, whose backs are capped with hydrogen and face each other across a gap.", "check_against_measurements": {"summary": "Barriers for holes were compared with 18 photoemission values from three groups, mostly of simple oxides on GaN. A change of insulator within one group's values was 0.63 eV off, against 1.03 eV for predicting no change, but among the metal oxides alone it was hardly better than predicting no change. Barriers for electrons failed the same check (1.6 eV off, no better than no change), and oxynitrides, the interface's own dipole and the other properties are unchecked.", "properties": {"barrier for holes": {"bar": "missed, with an error in a change of 0.63 eV, where 0.5 was allowed and predicting no change gives 1.03", "least_change_taken_as_resolved": "0.65 eV"}}, "failed": {"barrier for electrons": "an error in a change of 1.63 eV, against a bar of 0.50 and 1.60 for predicting no change"}}, "known_limit": "Against 12 measured cases on GaN and SiC, ten of this method's conduction edges were within about 0.8 eV, as often high as low. MgO's was about 3 eV too low, and that of an oxide of Al and Ti 1.5 eV too high. So a change in the barrier for electrons between insulators was no better than predicting none.", "caveats": ["By our own rule, a cell is partly crystallised if its cations' strongest Bragg peak is over half a perfect crystal's. Glassy ones have 0.15 to 0.4 of it, and some lie between.", "The hybrid's gaps of these glasses can miss those of real films by about 2 eV either way. Silica's is 9.9 eV against a measured 8.9 (Afanas'ev and Stesmans, 2000), and MgO's barriers on GaN are 2.3 eV for holes and 0.1 for electrons, against a measured 1.2 and 2.8 (Supardan and colleagues, 2019)."], "quench_ps": 13.8, "partly_crystallised": false, "strongest_bragg_peak_of_the_cations": 0.299, "barriers_ev": {"electrons": 1.028, "holes": 1.577}, "r2scan_gap_at_one_k_point_ev": 2.393, "largest_force_left_ev_angstrom": 0.067, "structure_from_learned_potential": {"lattice_angstrom": [[9.567, 5.524, 0.0], [-9.567, 5.524, 0.0], [0.0, 0.0, 47.731]], "sites_fractional": [["Ga", 0.9982, 0.5016, 0.587], ["Ga", 0.164, 0.8333, 0.5879], ["Ga", 0.9989, 0.0008, 0.5892], ["Ga", 0.1644, 0.3328, 0.588], ["Ga", 0.3304, 0.6647, 0.5902], ["Ga", 0.3288, 0.1656, 0.5859], ["Ga", 0.499, 0.4981, 0.5887], ["Ga", 0.6635, 0.8362, 0.5861], ["Ga", 0.4964, 0.999, 0.5883], ["Ga", 0.6669, 0.3337, 0.5866], ["Ga", 0.8329, 0.6682, 0.5858], ["Ga", 0.8309, 0.1657, 0.5873], ["N", 0.1652, 0.6668, 0.5746], ["N", 0.3314, 0.9989, 0.5743], ["N", 0.1617, 0.1657, 0.5737], ["N", 0.3332, 0.4999, 0.5754], ["N", 0.495, 0.8322, 0.5743], ["N", 0.4997, 0.3335, 0.574], ["N", 0.6641, 0.6675, 0.5745], ["N", 0.8337, 0.0006, 0.5743], ["N", 0.6633, 0.1649, 0.5744], ["N", 0.8315, 0.5009, 0.5734], ["N", 0.9992, 0.8355, 0.5741], ["N", 0.9972, 0.3337, 0.5743], ["Ga", 0.167, 0.6669, 0.5338], ["Ga", 0.3333, 0.9996, 0.5335], ["Ga", 0.1654, 0.1664, 0.5333], ["Ga", 0.3334, 0.5003, 0.5342], ["Ga", 0.4985, 0.8328, 0.5336], ["Ga", 0.5001, 0.3338, 0.5333], ["Ga", 0.6659, 0.6664, 0.5334], ["Ga", 0.8342, 0.0003, 0.5335], ["Ga", 0.666, 0.166, 0.5335], ["Ga", 0.8334, 0.5, 0.5329], ["Ga", 0.0006, 0.8344, 0.5334], ["Ga", 0.9998, 0.3334, 0.5335], ["N", 0.0, 0.5, 0.52], ["N", 0.1667, 0.8333, 0.52], ["N", 0.0, 0.0, 0.52], ["N", 0.1667, 0.3333, 0.52], ["N", 0.3333, 0.6667, 0.52], ["N", 0.3333, 0.1667, 0.52], ["N", 0.5, 0.5, 0.52], ["N", 0.6667, 0.8333, 0.52], ["N", 0.5, 0.0, 0.52], ["N", 0.6667, 0.3333, 0.52], ["N", 0.8333, 0.6667, 0.52], ["N", 0.8333, 0.1667, 0.52], ["Ga", 0.0, 0.5, 0.479], ["Ga", 0.1667, 0.8333, 0.479], ["Ga", 0.0, 0.0, 0.479], ["Ga", 0.1667, 0.3333, 0.479], ["Ga", 0.3333, 0.6667, 0.479], ["Ga", 0.3333, 0.1667, 0.479], ["Ga", 0.5, 0.5, 0.479], ["Ga", 0.6667, 0.8333, 0.479], ["Ga", 0.5, 0.0, 0.479], ["Ga", 0.6667, 0.3333, 0.479], ["Ga", 0.8333, 0.6667, 0.479], ["Ga", 0.8333, 0.1667, 0.479], ["N", 0.1667, 0.6667, 0.4656], ["N", 0.3333, 1.0, 0.4656], ["N", 0.1667, 0.1667, 0.4656], ["N", 0.3333, 0.5, 0.4656], ["N", 0.5, 0.8333, 0.4656], ["N", 0.5, 0.3333, 0.4656], ["N", 0.6667, 0.6667, 0.4656], ["N", 0.8333, 1.0, 0.4656], ["N", 0.6667, 0.1667, 0.4656], ["N", 0.8333, 0.5, 0.4656], ["N", 0.0, 0.8333, 0.4656], ["N", 1.0, 0.3333, 0.4656], ["Ga", 0.1667, 0.6667, 0.4246], ["Ga", 0.3333, 1.0, 0.4246], ["Ga", 0.1667, 0.1667, 0.4246], ["Ga", 0.3333, 0.5, 0.4246], ["Ga", 0.5, 0.8333, 0.4246], ["Ga", 0.5, 0.3333, 0.4246], ["Ga", 0.6667, 0.6667, 0.4246], ["Ga", 0.8333, 1.0, 0.4246], ["Ga", 0.6667, 0.1667, 0.4246], ["Ga", 0.8333, 0.5, 0.4246], ["Ga", 0.0, 0.8333, 0.4246], ["Ga", 1.0, 0.3333, 0.4246], ["N", 0.0, 0.5, 0.4112], ["N", 0.1667, 0.8333, 0.4112], ["N", 0.0, 0.0, 0.4112], ["N", 0.1667, 0.3333, 0.4112], ["N", 0.3333, 0.6667, 0.4112], ["N", 0.3333, 0.1667, 0.4112], ["N", 0.5, 0.5, 0.4112], ["N", 0.6667, 0.8333, 0.4112], ["N", 0.5, 0.0, 0.4112], ["N", 0.6667, 0.3333, 0.4112], ["N", 0.8333, 0.6667, 0.4112], ["N", 0.8333, 0.1667, 0.4112], ["Ga", 0.0, 0.5, 0.3702], ["Ga", 0.1667, 0.8333, 0.3702], ["Ga", 0.0, 0.0, 0.3702], ["Ga", 0.1667, 0.3333, 0.3702], ["Ga", 0.3333, 0.6667, 0.3702], ["Ga", 0.3333, 0.1667, 0.3702], ["Ga", 0.5, 0.5, 0.3702], ["Ga", 0.6667, 0.8333, 0.3702], ["Ga", 0.5, 0.0, 0.3702], ["Ga", 0.6667, 0.3333, 0.3702], ["Ga", 0.8333, 0.6667, 0.3702], ["Ga", 0.8333, 0.1667, 0.3702], ["N", 0.1667, 0.6667, 0.3568], ["N", 0.3333, 1.0, 0.3568], ["N", 0.1667, 0.1667, 0.3568], ["N", 0.3333, 0.5, 0.3568], ["N", 0.5, 0.8333, 0.3568], ["N", 0.5, 0.3333, 0.3568], ["N", 0.6667, 0.6667, 0.3568], ["N", 0.8333, 1.0, 0.3568], ["N", 0.6667, 0.1667, 0.3568], ["N", 0.8333, 0.5, 0.3568], ["N", 0.0, 0.8333, 0.3568], ["N", 1.0, 0.3333, 0.3568], ["H", 0.3333, 1.0, 0.3354], ["H", 0.1667, 0.1667, 0.3354], ["H", 0.3333, 0.5, 0.3354], ["H", 0.5, 0.8333, 0.3354], ["H", 0.6667, 0.6667, 0.3354], ["H", 0.6667, 0.1667, 0.3354], ["H", 0.8333, 0.5, 0.3354], ["H", 0.0, 0.8333, 0.3354], ["H", 1.0, 0.3333, 0.3354], ["Ga", 0.9992, 0.5027, 0.002], ["Ga", 0.1709, 0.8356, 0.9986], ["Ga", 0.003, 0.0033, 0.9997], ["Ga", 0.1664, 0.3369, 0.0006], ["Ga", 0.3342, 0.6674, 0.9997], ["Ga", 0.3325, 0.1693, 0.0017], ["Ga", 0.5032, 0.5012, 0.0004], ["Ga", 0.6687, 0.8357, 0.999], ["Ga", 0.502, 0.0018, 0.9988], ["Ga", 0.6651, 0.3309, 0.0005], ["Ga", 0.8392, 0.6706, 0.0004], ["Ga", 0.8348, 0.169, 0.9992], ["N", 0.1688, 0.6684, 0.0135], ["N", 0.3349, 0.0013, 0.0131], ["N", 0.1652, 0.1697, 0.0141], ["N", 0.3357, 0.5006, 0.0133], ["N", 0.5019, 0.8351, 0.0128], ["N", 0.501, 0.3353, 0.0142], ["N", 0.6709, 0.6703, 0.013], ["N", 0.8345, 0.0016, 0.0126], ["N", 0.6686, 0.1674, 0.0135], ["N", 0.8308, 0.5007, 0.0138], ["N", 0.0045, 0.8368, 0.0131], ["N", 0.9995, 0.3354, 0.0139], ["Ga", 0.1676, 0.6675, 0.0543], ["Ga", 0.3337, 0.9996, 0.054], ["Ga", 0.1662, 0.167, 0.0546], ["Ga", 0.3337, 0.5, 0.0543], ["Ga", 0.5006, 0.8339, 0.0539], ["Ga", 0.5004, 0.3339, 0.0547], ["Ga", 0.6674, 0.6676, 0.0541], ["Ga", 0.8334, 0.0002, 0.0538], ["Ga", 0.6669, 0.1665, 0.0542], ["Ga", 0.8325, 0.4999, 0.0546], ["Ga", 0.0011, 0.8341, 0.0541], ["Ga", 0.9997, 0.333, 0.0545], ["N", 0.0, 0.5, 0.0678], ["N", 0.1667, 0.8333, 0.0678], ["N", 0.0, 0.0, 0.0678], ["N", 0.1667, 0.3333, 0.0678], ["N", 0.3333, 0.6667, 0.0678], ["N", 0.3333, 0.1667, 0.0678], ["N", 0.5, 0.5, 0.0678], ["N", 0.6667, 0.8333, 0.0678], ["N", 0.5, 0.0, 0.0678], ["N", 0.6667, 0.3333, 0.0678], ["N", 0.8333, 0.6667, 0.0678], ["N", 0.8333, 0.1667, 0.0678], ["Ga", 0.0, 0.5, 0.1088], ["Ga", 0.1667, 0.8333, 0.1088], ["Ga", 0.0, 0.0, 0.1088], ["Ga", 0.1667, 0.3333, 0.1088], ["Ga", 0.3333, 0.6667, 0.1088], ["Ga", 0.3333, 0.1667, 0.1088], ["Ga", 0.5, 0.5, 0.1088], ["Ga", 0.6667, 0.8333, 0.1088], ["Ga", 0.5, 0.0, 0.1088], ["Ga", 0.6667, 0.3333, 0.1088], ["Ga", 0.8333, 0.6667, 0.1088], ["Ga", 0.8333, 0.1667, 0.1088], ["N", 0.1667, 0.6667, 0.1222], ["N", 0.3333, 1.0, 0.1222], ["N", 0.1667, 0.1667, 0.1222], ["N", 0.3333, 0.5, 0.1222], ["N", 0.5, 0.8333, 0.1222], ["N", 0.5, 0.3333, 0.1222], ["N", 0.6667, 0.6667, 0.1222], ["N", 0.8333, 1.0, 0.1222], ["N", 0.6667, 0.1667, 0.1222], ["N", 0.8333, 0.5, 0.1222], ["N", 0.0, 0.8333, 0.1222], ["N", 1.0, 0.3333, 0.1222], ["Ga", 0.1667, 0.6667, 0.1632], ["Ga", 0.3333, 1.0, 0.1632], ["Ga", 0.1667, 0.1667, 0.1632], ["Ga", 0.3333, 0.5, 0.1632], ["Ga", 0.5, 0.8333, 0.1632], ["Ga", 0.5, 0.3333, 0.1632], ["Ga", 0.6667, 0.6667, 0.1632], ["Ga", 0.8333, 1.0, 0.1632], ["Ga", 0.6667, 0.1667, 0.1632], ["Ga", 0.8333, 0.5, 0.1632], ["Ga", 0.0, 0.8333, 0.1632], ["Ga", 1.0, 0.3333, 0.1632], ["N", 0.0, 0.5, 0.1766], ["N", 0.1667, 0.8333, 0.1766], ["N", 0.0, 0.0, 0.1766], ["N", 0.1667, 0.3333, 0.1766], ["N", 0.3333, 0.6667, 0.1766], ["N", 0.3333, 0.1667, 0.1766], ["N", 0.5, 0.5, 0.1766], ["N", 0.6667, 0.8333, 0.1766], ["N", 0.5, 0.0, 0.1766], ["N", 0.6667, 0.3333, 0.1766], ["N", 0.8333, 0.6667, 0.1766], ["N", 0.8333, 0.1667, 0.1766], ["Ga", 0.0, 0.5, 0.2176], ["Ga", 0.1667, 0.8333, 0.2176], ["Ga", 0.0, 0.0, 0.2176], ["Ga", 0.1667, 0.3333, 0.2176], ["Ga", 0.3333, 0.6667, 0.2176], ["Ga", 0.3333, 0.1667, 0.2176], ["Ga", 0.5, 0.5, 0.2176], ["Ga", 0.6667, 0.8333, 0.2176], ["Ga", 0.5, 0.0, 0.2176], ["Ga", 0.6667, 0.3333, 0.2176], ["Ga", 0.8333, 0.6667, 0.2176], ["Ga", 0.8333, 0.1667, 0.2176], ["N", 0.1667, 0.6667, 0.2311], ["N", 0.3333, 1.0, 0.2311], ["N", 0.1667, 0.1667, 0.2311], ["N", 0.3333, 0.5, 0.2311], ["N", 0.5, 0.8333, 0.2311], ["N", 0.5, 0.3333, 0.2311], ["N", 0.6667, 0.6667, 0.2311], ["N", 0.8333, 1.0, 0.2311], ["N", 0.6667, 0.1667, 0.2311], ["N", 0.8333, 0.5, 0.2311], ["N", 0.0, 0.8333, 0.2311], ["N", 1.0, 0.3333, 0.2311], ["H", 0.3333, 1.0, 0.2524], ["H", 0.1667, 0.1667, 0.2524], ["H", 0.3333, 0.5, 0.2524], ["H", 0.5, 0.8333, 0.2524], ["H", 0.6667, 0.6667, 0.2524], ["H", 0.6667, 0.1667, 0.2524], ["H", 0.8333, 0.5, 0.2524], ["H", 0.0, 0.8333, 0.2524], ["H", 1.0, 0.3333, 0.2524], ["Lu", 0.6989, 0.2968, 0.8864], ["Zr", 0.9801, 0.6752, 0.7185], ["O", 0.8432, 0.1822, 0.9604], ["Zr", 0.3199, 0.7096, 0.819], ["O", 0.8471, 0.7448, 0.7275], ["O", 0.2986, 0.1774, 0.9056], ["O", 0.8227, 0.4863, 0.7982], ["O", 0.3013, 0.3535, 0.789], ["Zr", 0.8267, 0.5007, 0.6496], ["Zr", 0.9128, 0.3839, 0.8259], ["O", 0.1607, 0.8377, 0.6266], ["O", 0.6559, 0.3834, 0.6806], ["O", 0.773, 0.1879, 0.8543], ["O", 0.012, 0.304, 0.7957], ["O", 0.3669, 0.6582, 0.855], ["O", 0.5232, 0.4988, 0.6275], ["Lu", 0.5698, 0.7155, 0.8748], ["O", 0.8159, 0.1547, 0.6261], ["O", 0.1068, 0.6096, 0.8171], ["O", 0.5407, 0.8149, 0.9101], ["Lu", 0.216, 0.4926, 0.8829], ["O", 0.052, 0.3775, 0.8519], ["O", 0.6306, 0.5924, 0.7997], ["Zr", 0.493, 0.6633, 0.9385], ["Zr", 0.9977, 0.3569, 0.9391], ["O", 0.1441, 0.0951, 0.8106], ["O", 0.8139, 0.4588, 0.852], ["O", 0.5349, 0.5245, 0.9613], ["O", 0.3853, 0.6427, 0.789], ["O", 0.6435, 0.3286, 0.9618], ["Lu", 0.9099, 0.0571, 0.6977], ["O", 0.1447, 0.8047, 0.6884], ["Zr", 0.6615, 0.0216, 0.8269], ["O", 0.3203, 0.6701, 0.6279], ["Zr", 0.1512, 0.2725, 0.8227], ["Lu", 0.1667, 0.1729, 0.6521], ["O", 0.9367, 0.7563, 0.8396], ["O", 0.4081, 0.5194, 0.9025], ["O", 0.0118, 0.0088, 0.9609], ["O", 0.7478, 0.2208, 0.745], ["O", 0.5759, 0.6907, 0.7429], ["Lu", 0.6654, 0.6868, 0.6486], ["O", 0.0674, 0.7098, 0.7539], ["O", 0.7052, 0.8892, 0.847], ["O", 0.8485, 0.2598, 0.9084], ["O", 0.8387, 0.5117, 0.9117], ["Zr", 0.6889, 0.5024, 0.9396], ["O", 0.6284, 0.566, 0.8595], ["Lu", 0.8466, 0.6529, 0.8787], ["O", 0.3407, 0.1948, 0.6794], ["Zr", 0.4755, 0.5309, 0.7745], ["O", 0.7661, 0.983, 0.7939], ["O", 0.1421, 0.3184, 0.626], ["O", 0.4831, 0.8875, 0.6798], ["O", 0.9943, 0.7939, 0.9095], ["Zr", 0.9237, 0.1661, 0.8815], ["O", 0.3505, 0.6593, 0.9618], ["O", 0.8564, 0.6723, 0.9604], ["Lu", 0.4917, 0.3121, 0.6485], ["Zr", 0.417, 0.3422, 0.8826], ["Lu", 0.1698, 0.1808, 0.9388], ["O", 0.9832, 0.5012, 0.963], ["O", 0.0569, 0.9959, 0.6851], ["Zr", 0.6454, 0.4503, 0.8281], ["O", 0.3246, 0.1815, 0.9638], ["O", 0.9747, 0.4919, 0.6256], ["O", 0.0058, 0.9958, 0.6281], ["O", 0.1474, 0.3362, 0.9615], ["O", 0.9889, 0.1166, 0.8464], ["O", 0.8088, 0.4835, 0.7299], ["O", 0.727, 0.8802, 0.6788], ["O", 0.5652, 0.3563, 0.9111], ["O", 0.8342, 0.6577, 0.6762], ["Lu", 0.463, 0.155, 0.9368], ["O", 0.4584, 0.9178, 0.82], ["Lu", 0.7682, 0.3053, 0.7034], ["O", 0.5286, 0.292, 0.8561], ["O", 0.8367, 0.6701, 0.6251], ["Lu", 0.2422, 0.0254, 0.7057], ["Lu", 0.6672, 0.0227, 0.9317], ["O", 0.0618, 0.2436, 0.6803], ["Lu", 0.3202, 0.1724, 0.7839], ["O", 0.7794, 0.1481, 0.6801], ["Lu", 0.3108, 0.817, 0.6507], ["Lu", 0.9834, 0.3241, 0.6501], ["Lu", 0.6556, 0.5435, 0.7127], ["Lu", 0.7861, 0.8369, 0.7596], ["O", 0.4942, 0.9894, 0.6278], ["O", 0.3233, 0.1768, 0.6236], ["O", 0.5681, 0.1039, 0.9057], ["Zr", 0.0409, 0.6721, 0.9347], ["O", 0.1682, 0.8157, 0.9604], ["O", 0.1142, 0.5539, 0.9138], ["O", 0.5301, 0.2948, 0.7989], ["O", 0.661, 0.8465, 0.6251], ["O", 0.9291, 0.8429, 0.7864], ["Zr", 0.8519, 0.1647, 0.7716], ["Lu", 0.99, 0.6967, 0.7968], ["Lu", 0.546, 0.7677, 0.7035], ["O", 0.7438, 0.2125, 0.8015], ["O", 0.6969, 0.6702, 0.9117], ["Lu", 0.9163, 0.9229, 0.8253], ["O", 0.0968, 0.287, 0.9063], ["O", 0.6731, 0.8344, 0.9593], ["Zr", 0.6574, 0.9966, 0.6505], ["O", 0.2886, 0.3622, 0.8538], ["O", 0.5166, 0.0206, 0.9607], ["O", 0.5396, 0.4195, 0.7477], ["O", 0.6751, 0.3438, 0.6258], ["O", 0.2841, 0.0796, 0.7462], ["Lu", 0.8609, 0.8533, 0.9343], ["O", 0.5354, 0.5968, 0.6847], ["Lu", 0.0095, 0.8372, 0.6533], ["O", 0.845, 0.0018, 0.9066], ["O", 0.9356, 0.4584, 0.6799], ["O", 0.8729, 0.0421, 0.7413], ["Lu", 0.6822, 0.3538, 0.7669]]}, "structure_after_r2scan": {"lattice_angstrom": [[9.567, 5.524, 0.0], [-9.567, 5.524, 0.0], [0.0, 0.0, 47.731]], "sites_fractional": [["Ga", 0.9983, 0.5001, 0.5869], ["Ga", 0.1647, 0.8324, 0.5876], ["Ga", 0.9989, 0.999, 0.5892], ["Ga", 0.1644, 0.3315, 0.588], ["Ga", 0.3305, 0.6634, 0.5899], ["Ga", 0.3298, 0.1657, 0.5862], ["Ga", 0.499, 0.498, 0.5884], ["Ga", 0.6637, 0.8351, 0.5861], ["Ga", 0.4965, 0.998, 0.5884], ["Ga", 0.6659, 0.3325, 0.5868], ["Ga", 0.8332, 0.6669, 0.5859], ["Ga", 0.8304, 0.1642, 0.5873], ["N", 0.1654, 0.6658, 0.5746], ["N", 0.3321, 0.9987, 0.5745], ["N", 0.1621, 0.1644, 0.5739], ["N", 0.3327, 0.4986, 0.5753], ["N", 0.4955, 0.8317, 0.5744], ["N", 0.4999, 0.3333, 0.574], ["N", 0.6649, 0.6672, 0.5746], ["N", 0.8338, 0.9996, 0.5744], ["N", 0.6632, 0.1643, 0.5746], ["N", 0.8314, 0.4995, 0.5736], ["N", 0.9994, 0.8341, 0.5742], ["N", 0.997, 0.3322, 0.5744], ["Ga", 0.1671, 0.6667, 0.5338], ["Ga", 0.3335, 0.9997, 0.5335], ["Ga", 0.1655, 0.1663, 0.5335], ["Ga", 0.3333, 0.5001, 0.5341], ["Ga", 0.4986, 0.8329, 0.5337], ["Ga", 0.5001, 0.3337, 0.5333], ["Ga", 0.666, 0.6665, 0.5334], ["Ga", 0.8343, 0.0002, 0.5335], ["Ga", 0.6659, 0.166, 0.5335], ["Ga", 0.8333, 0.4999, 0.533], ["Ga", 0.0005, 0.8343, 0.5334], ["Ga", 0.9998, 0.3332, 0.5336], ["N", 0.0, 0.5, 0.52], ["N", 0.1667, 0.8333, 0.52], ["N", 0.0, 0.0, 0.52], ["N", 0.1667, 0.3333, 0.52], ["N", 0.3333, 0.6667, 0.52], ["N", 0.3333, 0.1667, 0.52], ["N", 0.5, 0.5, 0.52], ["N", 0.6667, 0.8333, 0.52], ["N", 0.5, 0.0, 0.52], ["N", 0.6667, 0.3333, 0.52], ["N", 0.8333, 0.6667, 0.52], ["N", 0.8333, 0.1667, 0.52], ["Ga", 0.0, 0.5, 0.479], ["Ga", 0.1667, 0.8333, 0.479], ["Ga", 0.0, 0.0, 0.479], ["Ga", 0.1667, 0.3333, 0.479], ["Ga", 0.3333, 0.6667, 0.479], ["Ga", 0.3333, 0.1667, 0.479], ["Ga", 0.5, 0.5, 0.479], ["Ga", 0.6667, 0.8333, 0.479], ["Ga", 0.5, 0.0, 0.479], ["Ga", 0.6667, 0.3333, 0.479], ["Ga", 0.8333, 0.6667, 0.479], ["Ga", 0.8333, 0.1667, 0.479], ["N", 0.1667, 0.6667, 0.4656], ["N", 0.3333, 1.0, 0.4656], ["N", 0.1667, 0.1667, 0.4656], ["N", 0.3333, 0.5, 0.4656], ["N", 0.5, 0.8333, 0.4656], ["N", 0.5, 0.3333, 0.4656], ["N", 0.6667, 0.6667, 0.4656], ["N", 0.8333, 1.0, 0.4656], ["N", 0.6667, 0.1667, 0.4656], ["N", 0.8333, 0.5, 0.4656], ["N", 0.0, 0.8333, 0.4656], ["N", 1.0, 0.3333, 0.4656], ["Ga", 0.1667, 0.6667, 0.4246], ["Ga", 0.3333, 1.0, 0.4246], ["Ga", 0.1667, 0.1667, 0.4246], ["Ga", 0.3333, 0.5, 0.4246], ["Ga", 0.5, 0.8333, 0.4246], ["Ga", 0.5, 0.3333, 0.4246], ["Ga", 0.6667, 0.6667, 0.4246], ["Ga", 0.8333, 1.0, 0.4246], ["Ga", 0.6667, 0.1667, 0.4246], ["Ga", 0.8333, 0.5, 0.4246], ["Ga", 0.0, 0.8333, 0.4246], ["Ga", 1.0, 0.3333, 0.4246], ["N", 0.0, 0.5, 0.4112], ["N", 0.1667, 0.8333, 0.4112], ["N", 0.0, 0.0, 0.4112], ["N", 0.1667, 0.3333, 0.4112], ["N", 0.3333, 0.6667, 0.4112], ["N", 0.3333, 0.1667, 0.4112], ["N", 0.5, 0.5, 0.4112], ["N", 0.6667, 0.8333, 0.4112], ["N", 0.5, 0.0, 0.4112], ["N", 0.6667, 0.3333, 0.4112], ["N", 0.8333, 0.6667, 0.4112], ["N", 0.8333, 0.1667, 0.4112], ["Ga", 0.0, 0.5, 0.3702], ["Ga", 0.1667, 0.8333, 0.3702], ["Ga", 0.0, 0.0, 0.3702], ["Ga", 0.1667, 0.3333, 0.3702], ["Ga", 0.3333, 0.6667, 0.3702], ["Ga", 0.3333, 0.1667, 0.3702], ["Ga", 0.5, 0.5, 0.3702], ["Ga", 0.6667, 0.8333, 0.3702], ["Ga", 0.5, 0.0, 0.3702], ["Ga", 0.6667, 0.3333, 0.3702], ["Ga", 0.8333, 0.6667, 0.3702], ["Ga", 0.8333, 0.1667, 0.3702], ["N", 0.1667, 0.6667, 0.3568], ["N", 0.3333, 1.0, 0.3568], ["N", 0.1667, 0.1667, 0.3568], ["N", 0.3333, 0.5, 0.3568], ["N", 0.5, 0.8333, 0.3568], ["N", 0.5, 0.3333, 0.3568], ["N", 0.6667, 0.6667, 0.3568], ["N", 0.8333, 1.0, 0.3568], ["N", 0.6667, 0.1667, 0.3568], ["N", 0.8333, 0.5, 0.3568], ["N", 0.0, 0.8333, 0.3568], ["N", 1.0, 0.3333, 0.3568], ["H", 0.3333, 1.0, 0.3354], ["H", 0.1667, 0.1667, 0.3354], ["H", 0.3333, 0.5, 0.3354], ["H", 0.5, 0.8333, 0.3354], ["H", 0.6667, 0.6667, 0.3354], ["H", 0.6667, 0.1667, 0.3354], ["H", 0.8333, 0.5, 0.3354], ["H", 0.0, 0.8333, 0.3354], ["H", 1.0, 0.3333, 0.3354], ["Ga", 0.0001, 0.5017, 0.002], ["Ga", 0.1712, 0.8343, 0.9987], ["Ga", 0.0033, 0.0018, 0.9999], ["Ga", 0.1671, 0.3357, 0.0007], ["Ga", 0.3355, 0.6668, 0.9997], ["Ga", 0.3331, 0.1684, 0.0018], ["Ga", 0.5041, 0.5005, 0.0005], ["Ga", 0.6694, 0.8348, 0.9991], ["Ga", 0.503, 0.0009, 0.999], ["Ga", 0.6654, 0.33, 0.0009], ["Ga", 0.8396, 0.6694, 0.0006], ["Ga", 0.8353, 0.1682, 0.9995], ["N", 0.1697, 0.6674, 0.0135], ["N", 0.3357, 0.0005, 0.013], ["N", 0.1658, 0.1687, 0.0141], ["N", 0.3366, 0.4998, 0.0133], ["N", 0.5029, 0.8343, 0.0129], ["N", 0.5014, 0.3347, 0.0143], ["N", 0.6717, 0.6696, 0.0131], ["N", 0.8352, 0.0009, 0.0127], ["N", 0.6692, 0.1666, 0.0137], ["N", 0.8319, 0.4998, 0.0138], ["N", 0.005, 0.8356, 0.0132], ["N", 0.0005, 0.3348, 0.0139], ["Ga", 0.1677, 0.6673, 0.0543], ["Ga", 0.3338, 0.9995, 0.054], ["Ga", 0.1662, 0.1669, 0.0546], ["Ga", 0.3338, 0.5, 0.0542], ["Ga", 0.5007, 0.8338, 0.0538], ["Ga", 0.5003, 0.3338, 0.0547], ["Ga", 0.6675, 0.6675, 0.0541], ["Ga", 0.8334, 0.0001, 0.0539], ["Ga", 0.6669, 0.1664, 0.0542], ["Ga", 0.8327, 0.4999, 0.0546], ["Ga", 0.0011, 0.8339, 0.0541], ["Ga", 0.9997, 0.333, 0.0546], ["N", 0.0, 0.5, 0.0678], ["N", 0.1667, 0.8333, 0.0678], ["N", 0.0, 0.0, 0.0678], ["N", 0.1667, 0.3333, 0.0678], ["N", 0.3333, 0.6667, 0.0678], ["N", 0.3333, 0.1667, 0.0678], ["N", 0.5, 0.5, 0.0678], ["N", 0.6667, 0.8333, 0.0678], ["N", 0.5, 0.0, 0.0678], ["N", 0.6667, 0.3333, 0.0678], ["N", 0.8333, 0.6667, 0.0678], ["N", 0.8333, 0.1667, 0.0678], ["Ga", 0.0, 0.5, 0.1088], ["Ga", 0.1667, 0.8333, 0.1088], ["Ga", 0.0, 0.0, 0.1088], ["Ga", 0.1667, 0.3333, 0.1088], ["Ga", 0.3333, 0.6667, 0.1088], ["Ga", 0.3333, 0.1667, 0.1088], ["Ga", 0.5, 0.5, 0.1088], ["Ga", 0.6667, 0.8333, 0.1088], ["Ga", 0.5, 0.0, 0.1088], ["Ga", 0.6667, 0.3333, 0.1088], ["Ga", 0.8333, 0.6667, 0.1088], ["Ga", 0.8333, 0.1667, 0.1088], ["N", 0.1667, 0.6667, 0.1222], ["N", 0.3333, 1.0, 0.1222], ["N", 0.1667, 0.1667, 0.1222], ["N", 0.3333, 0.5, 0.1222], ["N", 0.5, 0.8333, 0.1222], ["N", 0.5, 0.3333, 0.1222], ["N", 0.6667, 0.6667, 0.1222], ["N", 0.8333, 1.0, 0.1222], ["N", 0.6667, 0.1667, 0.1222], ["N", 0.8333, 0.5, 0.1222], ["N", 0.0, 0.8333, 0.1222], ["N", 1.0, 0.3333, 0.1222], ["Ga", 0.1667, 0.6667, 0.1632], ["Ga", 0.3333, 1.0, 0.1632], ["Ga", 0.1667, 0.1667, 0.1632], ["Ga", 0.3333, 0.5, 0.1632], ["Ga", 0.5, 0.8333, 0.1632], ["Ga", 0.5, 0.3333, 0.1632], ["Ga", 0.6667, 0.6667, 0.1632], ["Ga", 0.8333, 1.0, 0.1632], ["Ga", 0.6667, 0.1667, 0.1632], ["Ga", 0.8333, 0.5, 0.1632], ["Ga", 0.0, 0.8333, 0.1632], ["Ga", 1.0, 0.3333, 0.1632], ["N", 0.0, 0.5, 0.1766], ["N", 0.1667, 0.8333, 0.1766], ["N", 0.0, 0.0, 0.1766], ["N", 0.1667, 0.3333, 0.1766], ["N", 0.3333, 0.6667, 0.1766], ["N", 0.3333, 0.1667, 0.1766], ["N", 0.5, 0.5, 0.1766], ["N", 0.6667, 0.8333, 0.1766], ["N", 0.5, 0.0, 0.1766], ["N", 0.6667, 0.3333, 0.1766], ["N", 0.8333, 0.6667, 0.1766], ["N", 0.8333, 0.1667, 0.1766], ["Ga", 0.0, 0.5, 0.2176], ["Ga", 0.1667, 0.8333, 0.2176], ["Ga", 0.0, 0.0, 0.2176], ["Ga", 0.1667, 0.3333, 0.2176], ["Ga", 0.3333, 0.6667, 0.2176], ["Ga", 0.3333, 0.1667, 0.2176], ["Ga", 0.5, 0.5, 0.2176], ["Ga", 0.6667, 0.8333, 0.2176], ["Ga", 0.5, 0.0, 0.2176], ["Ga", 0.6667, 0.3333, 0.2176], ["Ga", 0.8333, 0.6667, 0.2176], ["Ga", 0.8333, 0.1667, 0.2176], ["N", 0.1667, 0.6667, 0.2311], ["N", 0.3333, 1.0, 0.2311], ["N", 0.1667, 0.1667, 0.2311], ["N", 0.3333, 0.5, 0.2311], ["N", 0.5, 0.8333, 0.2311], ["N", 0.5, 0.3333, 0.2311], ["N", 0.6667, 0.6667, 0.2311], ["N", 0.8333, 1.0, 0.2311], ["N", 0.6667, 0.1667, 0.2311], ["N", 0.8333, 0.5, 0.2311], ["N", 0.0, 0.8333, 0.2311], ["N", 1.0, 0.3333, 0.2311], ["H", 0.3333, 1.0, 0.2524], ["H", 0.1667, 0.1667, 0.2524], ["H", 0.3333, 0.5, 0.2524], ["H", 0.5, 0.8333, 0.2524], ["H", 0.6667, 0.6667, 0.2524], ["H", 0.6667, 0.1667, 0.2524], ["H", 0.8333, 0.5, 0.2524], ["H", 0.0, 0.8333, 0.2524], ["H", 1.0, 0.3333, 0.2524], ["Lu", 0.7003, 0.29, 0.8867], ["Zr", 0.9844, 0.672, 0.7188], ["O", 0.8444, 0.1798, 0.9608], ["Zr", 0.3214, 0.7043, 0.8192], ["O", 0.8522, 0.7421, 0.7278], ["O", 0.3015, 0.1734, 0.9059], ["O", 0.8242, 0.4812, 0.7986], ["O", 0.3037, 0.3442, 0.7889], ["Zr", 0.8274, 0.4958, 0.6495], ["Zr", 0.9174, 0.3805, 0.8261], ["O", 0.1623, 0.8344, 0.6264], ["O", 0.6557, 0.3786, 0.6812], ["O", 0.7756, 0.1809, 0.8546], ["O", 0.0183, 0.3021, 0.796], ["O", 0.3689, 0.6523, 0.8551], ["O", 0.5232, 0.5018, 0.6272], ["Lu", 0.5724, 0.7108, 0.8744], ["O", 0.8132, 0.1502, 0.6262], ["O", 0.1075, 0.6035, 0.8179], ["O", 0.5455, 0.8116, 0.9097], ["Lu", 0.2181, 0.4877, 0.8833], ["O", 0.055, 0.3721, 0.8522], ["O", 0.6233, 0.5788, 0.8011], ["Zr", 0.4954, 0.66, 0.9383], ["Zr", 0.998, 0.3521, 0.9393], ["O", 0.1437, 0.0866, 0.8106], ["O", 0.8161, 0.4525, 0.8523], ["O", 0.5371, 0.5225, 0.9615], ["O", 0.3833, 0.633, 0.7894], ["O", 0.6432, 0.326, 0.9623], ["Lu", 0.9092, 0.051, 0.6977], ["O", 0.1479, 0.7996, 0.6883], ["Zr", 0.6653, 0.0173, 0.8266], ["O", 0.3229, 0.6665, 0.6278], ["Zr", 0.154, 0.2667, 0.823], ["Lu", 0.1644, 0.1666, 0.6518], ["O", 0.9391, 0.7512, 0.8399], ["O", 0.409, 0.5143, 0.9029], ["O", 0.0114, 0.0039, 0.9612], ["O", 0.7531, 0.2181, 0.7454], ["O", 0.5786, 0.6877, 0.7428], ["Lu", 0.6687, 0.6855, 0.6485], ["O", 0.0729, 0.7069, 0.7542], ["O", 0.7092, 0.884, 0.8467], ["O", 0.8489, 0.2522, 0.9087], ["O", 0.8408, 0.5059, 0.9122], ["Zr", 0.6895, 0.4982, 0.9398], ["O", 0.6273, 0.5556, 0.8603], ["Lu", 0.847, 0.6451, 0.8788], ["O", 0.3388, 0.1922, 0.6797], ["Zr", 0.4753, 0.5235, 0.7746], ["O", 0.77, 0.9803, 0.7935], ["O", 0.1416, 0.3144, 0.626], ["O", 0.4815, 0.8812, 0.6799], ["O", 0.995, 0.7881, 0.9094], ["Zr", 0.9263, 0.1614, 0.8816], ["O", 0.3547, 0.6575, 0.9619], ["O", 0.8562, 0.6679, 0.9607], ["Lu", 0.491, 0.3182, 0.6493], ["Zr", 0.4201, 0.3382, 0.8829], ["Lu", 0.1688, 0.1752, 0.9387], ["O", 0.9857, 0.4975, 0.9631], ["O", 0.0567, 0.9898, 0.6853], ["Zr", 0.6444, 0.4401, 0.8285], ["O", 0.3243, 0.1782, 0.9639], ["O", 0.9745, 0.4877, 0.6255], ["O", 0.0049, 0.9897, 0.6282], ["O", 0.147, 0.3312, 0.9617], ["O", 0.9938, 0.1119, 0.8469], ["O", 0.8152, 0.4805, 0.73], ["O", 0.7228, 0.8719, 0.6795], ["O", 0.5674, 0.3508, 0.9114], ["O", 0.8388, 0.6525, 0.6766], ["Lu", 0.4633, 0.1509, 0.9369], ["O", 0.462, 0.9117, 0.8196], ["Lu", 0.7681, 0.2998, 0.7034], ["O", 0.5291, 0.2833, 0.8566], ["O", 0.8372, 0.6669, 0.6253], ["Lu", 0.2447, 0.0212, 0.7054], ["Lu", 0.6697, 0.0187, 0.9316], ["O", 0.0607, 0.2386, 0.6805], ["Lu", 0.3222, 0.1624, 0.7843], ["O", 0.7778, 0.1403, 0.6805], ["Lu", 0.3114, 0.8129, 0.6503], ["Lu", 0.9817, 0.3176, 0.65], ["Lu", 0.6622, 0.5422, 0.7128], ["Lu", 0.7893, 0.8359, 0.759], ["O", 0.4945, 0.986, 0.628], ["O", 0.3275, 0.1791, 0.624], ["O", 0.5683, 0.098, 0.906], ["Zr", 0.0436, 0.668, 0.9346], ["O", 0.1666, 0.8109, 0.9607], ["O", 0.1165, 0.5496, 0.9139], ["O", 0.5323, 0.2846, 0.7991], ["O", 0.6619, 0.8441, 0.6252], ["O", 0.9248, 0.8326, 0.7866], ["Zr", 0.8594, 0.1638, 0.7716], ["Lu", 0.991, 0.6902, 0.797], ["Lu", 0.538, 0.7544, 0.7031], ["O", 0.7507, 0.209, 0.8019], ["O", 0.6974, 0.6649, 0.9119], ["Lu", 0.9187, 0.9179, 0.8254], ["O", 0.0987, 0.2836, 0.9065], ["O", 0.6757, 0.8319, 0.9593], ["Zr", 0.6564, 0.9917, 0.6506], ["O", 0.2911, 0.3551, 0.854], ["O", 0.5186, 0.0174, 0.9609], ["O", 0.5479, 0.4191, 0.7482], ["O", 0.6717, 0.3431, 0.6261], ["O", 0.2923, 0.0735, 0.746], ["Lu", 0.863, 0.8481, 0.9342], ["O", 0.5375, 0.5875, 0.6844], ["Lu", 0.0118, 0.8317, 0.6534], ["O", 0.8511, 0.999, 0.907], ["O", 0.9353, 0.4499, 0.6797], ["O", 0.8836, 0.0433, 0.7416], ["Lu", 0.6865, 0.35, 0.767]]}, "definitions": "The barrier for holes is the channel's valence edge less the insulator's, and that for electrons is the insulator's conduction edge less the channel's. By our own rule, the glass's valence edge passes over one filled level for every 20 anions, which in oxides usually puts it 0.2 to 0.7 eV under the highest, and with nitrogen can put it further. Its conduction edge passes over up to as many empty levels that are spread over fewer than ten atoms.", "run_times": ["r²SCAN and HSE06 on the channel's crystal (4 atoms): 11 s on 16 vCPUs (Intel Xeon).", "melt, quench and vibrations of the glass with PET-MAD, 6 runs (100 atoms): 1,894 to 2,668 s each on 4 vCPUs (AMD EPYC).", "r²SCAN relaxation of the glass in the DFT code, 6 runs (100 atoms): 216 to 602 s each on 16 vCPUs (AMD EPYC).", "levels of the glass in the DFT code, once with HSE06 and twice with dielectric-dependent PBE0, 6 runs (100 atoms): 391 to 844 s each on 16 vCPUs (AMD EPYC, Intel Xeon).", "melt and quench of the insulator on the channel with PET-MAD, 10 runs (285 atoms): 1,438 to 1,776 s each on 16 vCPUs (AMD EPYC).", "r²SCAN relaxation of the stack in the DFT code, 10 runs (375 atoms): 479 to 1,778 s each on 16 vCPUs (AMD EPYC, Intel Xeon)."]}